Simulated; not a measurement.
{"formula": "CsSrTaS4", "space_group": "P2_1/m", "property": "band gap", "method": {"name": "HSE06, without phonons or spin–orbit coupling, but for the values that name the coupling", "program": "dft", "known_error": "In our tests on 150 semiconductors to which it gave 1 to 4 eV, HSE06 missed the measured gap by 0.3 eV on average, and was up to about 1 eV too narrow in ionic ones."}, "notes": ["HSE06's band edges were sought on its k-mesh, at points where the ground state's bands lie at or near their edges, and where its own levels pointed to a narrower gap. So a place that symmetry doesn't fix is usually taken from those bands, and is only rough.", "The change that spin–orbit coupling makes to the gap is from HSE06 made self-consistent with it.", "Coordinates of k are in the reciprocal axes of the conventional cell."], "values": {"band_gap_eV": 3.51, "gap_type": "indirect", "valence_top_at": "near k = (0.32, 0, 0.27)", "conduction_bottom_at": "Γ", "least_direct_gap_eV": 3.55, "least_direct_gap_at": "near k = (0.12, 0, 0.02)", "band_gap_with_spin_orbit_eV": 3.51, "least_direct_gap_with_spin_orbit_eV": 3.55}, "structure": {"cell": {"a": 6.946, "b": 6.957, "c": 9.456, "beta": 108.3}, "sites": [["Cs", "2e", 0.2199, 0.25, 0.4344], ["Sr", "2e", 0.2697, 0.25, 0.9524], ["Ta", "2e", 0.7094, 0.25, 0.823], ["S", "2e", 0.9052, 0.25, 0.0643], ["S", "2e", 0.9062, 0.25, 0.6713], ["S", "4f", 0.5038, 0.006, 0.2172]], "relaxed_in": "r²SCAN+rVV10", "starting_structure": "a calculated one from the Alexandria database"}, "ground_state": {"method": "r²SCAN+rVV10", "program": "dft", "energy_above_hull_meV_per_atom": 0, "band_gap_eV": 2.88, "band_gap_with_spin_orbit_eV": 2.87, "magnetic_order": "none"}, "run_times": {"this_property": ["HSE06 single point with band energies, 2 runs (14 atoms): 16 s (12 k-points, bands at 2 k-points) and 28 s (24 k-points, bands at 6 k-points) on 16 vCPUs (Intel Xeon).", "HSE06+SOC single point with band energies (14 atoms, 12 k-points, bands at 2 k-points): 70 s on 16 vCPUs (Intel Xeon).", "Together these used 30 vCPU-minutes."]}}